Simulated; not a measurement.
{"formula": "Ba2CaPd9", "space_group": "R-3m", "property": "relaxed structure and formation energy", "method": {"name": "r²SCAN", "program": "dft", "known_error": "On alloys and other crystals with few anions or none in our tests, it missed measured formation enthalpies by 0.05 eV per atom and volumes by 1.5% on average. Its competing phases and elements may have used any of our builds. Put on one zero, their energies agreed within 0.13 meV per atom in nine of ten, but about one magnetic run in fifty ended in another state."}, "notes": ["A learned potential took the relaxation's first steps, and DFT finished it. No distortion of lower symmetry was looked for, except any that an order of spins or orbitals brings, so the crystal may be unstable against one.", "The hull is built from a list of measured and predicted phases of these elements, in the same method. Most of those were relaxed by a learned potential and then loosely by DFT, which in a few left the potential's cell as it was.", "In our tests the cohesive energies of 22 transition metals missed by 0.4 eV per atom on average, and a compound carries its elements' errors in proportion.", "The states at the Fermi level are averaged over about 0.1 eV.", "A label such as Pd1 counts that element's sites, in the structure's order.", "The formation energy is relative to bcc Ba, fcc Ca and fcc Pd (ferromagnetic in r²SCAN, unlike the real metal; the moments lower that metal by about 10 meV per Pd atom).", "Our list of phases has no other structure of this formula, so none was compared."], "caution": "Some of these results are doubtful; see the notes after them.", "values": {"formation_energy_eV_per_atom": -0.493, "energy_above_hull_meV_per_atom": 44, "cohesive_energy_eV_per_atom": 4.08, "band_gap_eV": 0.0, "states_at_fermi_level_per_eV_per_atom": 0.82, "unenhanced_sommerfeld_coefficient_mJ_per_K2_per_mol_of_atoms": 1.92, "density_g_per_cm3": 8.92, "volume_Å3_per_atom": 19.74, "magnetic_order": "ferromagnetic", "kind_of_order_is_decided_in_this_method": false, "net_moment_μB_per_formula_unit": 0.56, "dimensions_of_bonding": 3, "is_polar": false, "nearest_neighbours_Å": {"Pd–Pd": 2.7, "Ca–Pd": 3.15, "Ba–Pd": 3.17}, "neighbours": {"Ba": "12 Pd (6 at 3.17, 3 at 3.24 and 3 at 3.51 Å), 3 Ba at 3.50 Å and 1 Ca at 3.82 Å", "Ca": "18 Pd (6 at 3.15 and 12 at 3.51 Å) and 2 Ba at 3.82 Å", "Pd1": "6 Pd at 2.85 Å and 6 Ba at 3.24 Å [icosahedron]", "Pd2": "9 Pd (3 at 2.70, 3 at 2.73 and 3 at 3.15 Å) and 3 Ca at 3.15 Å", "Pd3": "7 Pd (1 at 2.70, 5 at 2.73 and 1 at 2.85 Å), 3 Ba (2 at 3.17 and 1 at 3.51 Å) and 2 Ca at 3.51 Å [icosahedron]"}, "lowest_mixture_of_other_formulas": [{"formula": "BaPd3", "space_group": "R-3m", "share_of_atoms": 0.5, "formation_energy_eV_per_atom": -0.511, "structure_is_from": "OQMD"}, {"formula": "BaCa2Pd9", "space_group": "R-3m", "share_of_atoms": 0.5, "formation_energy_eV_per_atom": -0.563, "structure_is_from": "Alexandria"}], "energy_above_that_mixture_meV_per_atom": 44}, "structure": {"cell": {"a": 5.463, "c": 27.494}, "sites": [["Ba", "6c", 0, 0, 0.139], ["Ca", "3a", 0, 0, 0], ["Pd", "3b", 0, 0, 0.5], ["Pd", "6c", 0, 0, 0.3327], ["Pd", "18h", 0.1666, 0.8334, 0.2529]], "relaxed_in": "r²SCAN", "before_relaxation": {"source": "a calculated one from the Alexandria database", "space_group": "R-3m", "cell": {"a": 5.531, "c": 27.722}, "sites": [["Ba", "6c", 0, 0, 0.139], ["Ca", "3a", 0, 0, 0], ["Pd", "3b", 0, 0, 0.5], ["Pd", "6c", 0, 0, 0.3327], ["Pd", "18h", 0.1666, 0.8334, 0.2529]]}}, "notes_on_the_results": {"notes": ["The magnetic order is undecided, since the lowest states are too close to rank with confidence. DFT often gives a metal weak moments that the real one lacks, so this one's may not be real."]}, "run_times": {"relaxation_and_ground_state": ["The learned potential PET-MAD, first guess at the structure, which DFT may not use (12 atoms): 16 s on 4 vCPUs (AMD EPYC).", "r²SCAN single point, 8 runs (12 atoms): from 13 s (49 k-points, spin-polarised) to 82 s (196 k-points, spin-polarised, light settings) on 4 vCPUs (Intel Xeon), summing to 4.7 min.", "r²SCAN single point, 4 runs (spin-polarised): from 16 s (12 atoms, 400 k-points) to 46 s (12 atoms, 196 k-points, light settings) on 16 vCPUs, summing to 1.9 min.", "r²SCAN relaxation, 3 runs (12 atoms): from 10 s (196 k-points, spin-polarised, 4 steps) to 77 s (400 k-points, spin-polarised, 4 steps) on 16 vCPUs, summing to 1.8 min.", "r²SCAN single point with band energies (12 atoms, 400 k-points, bands at 98 k-points, spin-polarised): 73 s on 16 vCPUs (Intel Xeon).", "Together these used 99 vCPU-minutes."]}}